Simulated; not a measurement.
{"formula": "SrMnPuO6", "space_group": "P-31c", "property": "orbital make-up of the electronic states", "method": {"name": "r²SCAN+U (U = 1.7 eV on Mn and 1 eV on Pu), with Löwdin's projections of the states", "program": "dft", "known_error": "We haven't tested it with a U on an f shell, and without a U another choice of orbitals often changes a share by 10 to 60% of itself, and typically moves a centre by 0.1 eV, or by 0.3 for an early metal's d and 0.7 for a metal's p."}, "notes": ["The DFT code projects the states on free atoms' orbitals, made orthogonal by Löwdin's method, and our own script averages over energy, so counts and shares are approximate.", "A shell's centre is the mean energy of the middle 80% of its filled states, over all its element's atoms, and its marks are the means around their 10% and 90% points. Its count includes its share of the bonds, so a formally empty shell has one too.", "What a shell has below the lowest energy that is counted, as in the 2s bands of N, O and F, is left out, so its count can be short.", "Energies are from the valence-band top, and states are counted down to −12 eV. A shell may have gaps between its marks, so its centre is a mean and needn't be a level. Weight in a distant band can pull a mark far out, and the centre too.", "The U lowers the filled states of the shell that it acts on and raises the empty ones, so these figures depend on its size.", "In reality the 5f states of Pu are much changed by spin–orbit coupling and by correlation, which are left out, so their figures are only a rough guide.", "The shares of the highest filled and the lowest empty state are means over any states that are degenerate with them. Those within 0.3 eV can differ, since a flatter band nearby can outweigh that state.", "The rest of the states lies in shells that aren't named, such as most elements' outer s, or in no orbital, as between the atoms. Most metals' empty p shells aren't projected on, so their neighbours' counts and shares take in part of that weight.", "The empty d shell of Sr is projected on for the shares, and not for the counts.", "The d shells of Sr and Pu are wide enough to take in part of the neighbours' states, so their weight in the filled states can be too high.", "The remaining notes are on the crystal's structure and ground state.", "In our tests on oxides, the gap in r²SCAN with a U missed measured ones by 0.5 eV on average, and was about as often too wide as too narrow.", "r²SCAN+U can choose the wrong magnetic order, or give one to a crystal that really has none."], "caution": "The crystal's structure or ground state is in some doubt; see the notes after the results.", "structure": {"cell": {"a": 5.278, "c": 10.68}, "sites": [["Sr", "2b", 0, 0, 0], ["Mn", "2c", "1/3", "2/3", 0.25], ["Pu", "2d", "2/3", "1/3", 0.25], ["O", "12i", 0.0217, 0.3816, 0.1495]], "relaxed_in": "r²SCAN+U (U = 1.7 eV on Mn and 1 eV on Pu)", "starting_structure": "a calculated one from the Alexandria database"}, "values": {"filled_shells": {"Mn 3d": {"electrons_per_atom": 4.8, "centre_eV": -4.07, "lower_mark_eV": -5.4, "upper_mark_eV": -1.4}, "Pu 6d": {"electrons_per_atom": 1.5, "centre_eV": -3.78, "lower_mark_eV": -5.1, "upper_mark_eV": -1.9}, "Pu 5f": {"electrons_per_atom": 4.7, "centre_eV": -1.91, "lower_mark_eV": -3.7, "upper_mark_eV": -0.3}, "O 2p": {"electrons_per_atom": 4.7, "centre_eV": -2.7, "lower_mark_eV": -4.7, "upper_mark_eV": -0.9}}, "shares_within_0.3_eV_of_the_valence_band_top_percent": {"Pu 5f": 49, "O 2p": 44, "Mn 3d": 3, "Sr 4d": 1, "the rest": 3}, "shares_within_0.3_eV_of_the_conduction_band_bottom_percent": {"Pu 5f": 75, "O 2p": 17, "Mn 3d": 4, "Sr 4d": 1, "the rest": 3}, "shares_of_the_highest_filled_state_percent": {"Pu 5f": 50, "O 2p": 45, "Mn 3d": 2, "the rest": 3}, "shares_of_the_lowest_empty_state_percent": {"Pu 5f": 69, "O 2p": 17, "Mn 3d": 11, "the rest": 2}, "other_spins_edge_below_the_valence_band_top_eV": 0.55, "other_spins_edge_above_the_conduction_band_bottom_eV": 0.79, "top_and_bottom_have_opposite_spins": false}, "ground_state": {"method": "r²SCAN+U", "program": "dft", "energy_above_hull_meV_per_atom": 79, "magnetic_order": "ferromagnetic", "kind_of_order_is_decided_in_this_method": false}, "notes_on_the_results": {"notes": ["The remaining notes are on the crystal's structure and ground state.", "The ground state's moments on plutonium are the spins alone, without the orbital moments that spin–orbit coupling brings. The real moments on plutonium, and their order, may be quite different, or they may vanish.", "The magnetic order is undecided, since the lowest states are too close to rank with confidence.", "An order of the f orbitals strains the crystal by up to 0.3% and shifts atoms by up to 0.04 Å, which is averaged out in the structure that is given.", "The electrons with a U may settle in several states, and this is the lowest that a search found in this cell."]}, "run_times": {"this_property": ["r²SCAN+U single point with density of states, 2 runs (18 atoms, 108 k-points, 864-point k-mesh for the density of states, spin-polarised): 53 s to 3.0 min each on 16 vCPUs.", "Of these, the runs added for the analysis of the shells (methods run: r²SCAN+U) used 49 vCPU-minutes.", "Of these, the runs added for the analysis of the band edges (methods run: r²SCAN+U) used 14 vCPU-minutes.", "A calculation may also rest on runs that weren't added for it."]}}